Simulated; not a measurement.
{"property": "XPS core-level shifts at a defect", "host": "germanium", "formula": "Ge", "space_group": "Fd-3m", "defect": "Al on a site of Ge next to an interstitial Li", "symbol": "Al_Ge–Li_i(0)", "charge": 0, "series": ["Core-level shifts of Al in germanium", "Core-level shifts of Li in germanium", "Core-level shifts of the host's atoms around a guest on a site of Ge next to an interstitial Li in germanium"], "method": "Every value is calculated by DFT, and not measured, in the plane-wave PAW program VASP 6.6.1. The cell has 216 sites, on the measured lattice (at 298 K, doi:10.1107/S0021889875010965), with one mean-value k-point, a cutoff of 410 eV, a finer grid for the density than usual and the PAW files Al_GW, Ge_GW and Li_GW. The Ge that gets a hole has Ge_d_GW instead, whose d shell is in the valence, both with the hole and without, but not in the relaxation or the table of atoms. The start is the lowest state of this charge in an earlier search of many sites, shapes and spins, in r²SCAN and HSE06. Its relaxation is in the meta-GGA r²SCAN, as a closed shell. That state's bonds, charges and core levels are used to choose at most three atoms, within 5.5 Å of the defect. On that structure, r²SCAN, the screened hybrid HSE06 and the GGA PBEsol give each one's binding energy as the difference of two total energies (ΔSCF), without and with a whole core hole. Its electron leaves the cell, the valence electrons relax, and the atoms and the other core electrons are held. The hole has no spin, and there is no spin–orbit coupling. Such an energy holds a constant of the PAW file, so only its shift is given, from a reference in the same supercell. Our own code aligns each cell with the perfect one by its far atoms' core levels, and takes out the potential of a charged defect's images, as Kumagai and Oba's point charges (Phys. Rev. B 89, 195205) in the crystal's calculated static permittivity. Bader charges are from critic2, with the smooth valence density summed in the whole density's basins, so they can differ from all-electron ones. The warm-ups start from neutral atoms' density, which in a charged cell draws a harmless warning from VASP's mixer (BRMIX).", "definitions": "A positive shift is to a higher binding energy. It's that between two peaks of one sample, with one Fermi level, in the limit of few defects. A defect that moves the Fermi level also moves all the peaks together, which isn't counted. A charged defect's own potential is counted, with no screening by free carriers or by a nearby defect of the other sign. The initial-state part is from the Kohn–Sham core level in the ground state, and the screening part is the rest, which is negative where the electrons screen the hole better than at the reference. The final state is the one that an SCF with a closed shell reached, and there are no satellites, widths or intensities. Few atoms lie beside a dilute defect, so a shift doesn't show that its peak could be seen. A small v is a vacancy.", "lab_check": "This method missed its lab check, whose mark was a mean miss of 25%. On 36 shifts of a host's atom with one or two known bonds changed, r²SCAN's mean miss was 0.63 eV, or 56% of the measured shifts' mean size (59% in HSE06 and 52% in PBEsol). Of the 34 that were measured at 0.3 eV or more, it gave 33 the right sign and 1 almost no shift, but it gave the smaller shift of Si–H in silicon the wrong sign. All are lines of O, C, Si, Ge or As, so no metal's line was checked, and none was measured at a lone defect in a bulk crystal. They are of the same bond at a surface, at an interface or in a film, where its strain, screening and charge differ. Our shift was too large in 13 of the 14 where our defect was charged (mostly O–H), and too small in 15 of the 22 where it was neutral. On 6 shifts between two forms of a guest, mostly in heavily doped or implanted samples, r²SCAN's mean miss was 2.55 eV (89%), with every sign right. Most of that miss is from two shifts in SiO₂ between forms of opposite charge, which it made about 2.5 times too large.", "known_error": "In our tests in r²SCAN, a cell about twice as large moved 35 shifts at 16 charged defects by a mean 0.02 eV (1.5% of their mean size) and at most 0.08, and 12 shifts at 6 neutral ones by a mean 0.04 eV (6%) and at most 0.15, at a deep defect in silicon. A cutoff of 600 eV with harder PAW files for the light elements moved 20 shifts by a mean 0.01 eV (0.7%). Like atoms' core levels in the perfect cells differ by up to 0.04 eV, and mostly by under 0.01, so a shift of under 0.1 eV means little. Searching 61 defects again, with three times the random moves, found a lower state at 7 of their 183 stable charges (4%).", "notes": ["With one k-point, atoms that should be alike beside a deep defect in silicon can differ in their places and shifts, and the most shifted of them is the one given. This host's narrow gap probably gives it the same error.", "In our tests on a few gas molecules, the frozen core of this PAW file for Al put two Al 2p shifts a mean 0.15 eV (12%) off all-electron ΔSCF's in PySCF."], "lines": [{"line": "Al 2p", "atom": "Al1", "which": "the defect's own Al", "neighbours_in_r²SCAN": "4 Ge at 2.41 to 2.49 Å and 1 Li at 2.55 Å", "Bader_charge_in_r²SCAN_e": 1.77, "against": "the line of Al_Ge(-1) in the same crystal", "shift_eV": {"r²SCAN": 0.39, "HSE06": 0.4, "PBEsol": 0.35}, "agreement_between_methods": "The three methods agree on the sign. They span 0.05 eV, or 13% of their mean size.", "parts_in_r²SCAN_eV": {"initial_state": 0.39, "screening": 0.0}, "alignment_and_images_included_in_r²SCAN_eV": 0.16, "reference_sites_in_r²SCAN": [{"neighbours": "4 Ge at 2.44 to 2.45 Å", "Bader_charge_e": 1.84}]}, {"line": "Li 1s", "atom": "Li2", "which": "the defect's own Li", "neighbours_in_r²SCAN": "1 Al at 2.55 Å and 9 Ge at 2.55 to 2.87 Å", "Bader_charge_in_r²SCAN_e": 0.84, "against": "the line of Li_i(+1) in the same crystal", "shift_eV": {"r²SCAN": -0.39, "HSE06": -0.37, "PBEsol": -0.35}, "agreement_between_methods": "The three methods agree on the sign. They span 0.04 eV, or 11% of their mean size.", "parts_in_r²SCAN_eV": {"initial_state": -0.36, "screening": -0.03}, "alignment_and_images_included_in_r²SCAN_eV": -0.15, "reference_sites_in_r²SCAN": [{"neighbours": "10 Ge at 2.53 to 2.86 Å", "Bader_charge_e": 0.84}]}, {"line": "Ge 2p", "atom": "Ge4", "which": "the Ge whose bonds the defect changes most, or one of several such, which is on or near a site of its own, 2.5 Å from the nearest part of the defect", "neighbours_in_r²SCAN": "3 Ge at 2.44 to 2.48 Å, 1 Al at 2.48 Å and 1 Li at 2.80 Å", "Bader_charge_in_r²SCAN_e": -0.54, "against": "the line of Ge in the perfect crystal", "shift_eV": {"r²SCAN": -0.28, "HSE06": -0.29, "PBEsol": -0.25}, "agreement_between_methods": "The three methods agree on the sign. They span 0.04 eV, or 15% of their mean size.", "parts_in_r²SCAN_eV": {"initial_state": -0.27, "screening": -0.01}, "alignment_and_images_included_in_r²SCAN_eV": 0.01, "reference_sites_in_r²SCAN": [{"neighbours": "4 Ge at 2.45 Å", "Bader_charge_e": 0.0}]}], "structure_in_r²SCAN": {"shape": "One Al lies on a 4-fold site of Ge, with 4 Ge at 2.41 to 2.49 Å and 1 Li at 2.55 Å. One Li lies between the sites, with 1 Al at 2.55 Å and 9 Ge at 2.55 to 2.87 Å. Those two atoms are 2.55 Å apart.", "largest_force_eV_per_Å": 0.02, "triplet_above_the_closed_shell_at_this_structure_and_k_point_eV": 0.68, "nearest_and_most_shifted_atoms": {"columns": "atom, x, y and z (Å from the defect's middle), Bader charge (e), and initial-state shift (eV; Al 2p, Ge 2p and Li 1s) from its own site in the perfect crystal, or for one of the defect's own atoms from its reference. The initial-state shifts of Ge are rough here, with the d shell frozen, which has moved them by up to 0.6 eV, or more than their size", "rows": ["Al1 0.736 0.736 0.734 +1.77 +0.39", "Li2 -0.736 -0.735 -0.734 +0.84 -0.36", "Ge3 2.121 2.120 2.132 -0.53 -0.48", "Ge4 2.060 -0.758 -0.747 -0.54 -0.34", "Ge5 -0.757 2.060 -0.747 -0.54 -0.34", "Ge6 -0.752 -0.753 2.064 -0.53 -0.33", "Ge7 -2.223 0.713 -2.221 -0.14 +0.11", "Ge8 0.713 -2.224 -2.221 -0.14 +0.11", "Ge9 -2.225 -2.226 0.719 -0.13 +0.10", "Ge10 -0.762 -0.763 -3.605 -0.07 +0.13", "Ge11 -3.608 -0.765 -0.758 -0.07 +0.13", "Ge12 -0.764 -3.609 -0.757 -0.07 +0.13", "Ge13 3.502 3.501 0.675 +0.01 -0.07", "Ge14 3.505 0.670 3.508 +0.01 -0.08", "Ge15 0.671 3.504 3.508 +0.01 -0.08", "Ge16 3.481 0.634 -2.174 +0.01 -0.04"]}, "references": {"Al_Ge(-1)": "One Al lies on a 4-fold site of Ge, with 4 Ge at 2.44 to 2.45 Å.", "Li_i(+1)": "One Li lies between the sites, with 10 Ge at 2.53 to 2.86 Å."}, "primitive_cell_Å": ["0.0000 2.8289 -2.8289", "-2.8285 -2.8288 0.0000", "0.0000 2.8289 2.8289"], "supercell_matrix": [[3, 6, 3], [3, 0, 3], [3, 0, -3]], "nearest_image_Å": 17}, "run_times": ["r²SCAN relaxation in VASP, with core levels and a triplet's single point, 3 runs (216 to 217 atoms): 1,270 to 1,499 s each on 16 vCPUs (AMD EPYC, Intel Xeon).", "r²SCAN relaxation of the perfect cell in VASP, with core levels (216 atoms): 403 s on 16 vCPUs (AMD EPYC).", "r²SCAN single point in VASP, and its Bader charges in critic2, 4 runs (216 to 217 atoms): 751 to 1,038 s each on 16 vCPUs (AMD EPYC, Intel Xeon).", "r²SCAN single points without a core hole and with each, in VASP, from a semilocal warm-up, 5 runs (216 to 217 atoms): 863 to 1,252 s each on 16 vCPUs (AMD EPYC).", "HSE06 single point without a core hole, in VASP, from a semilocal warm-up, 6 runs (216 to 217 atoms): 1,335 to 2,641 s each on 16 vCPUs (AMD EPYC, Intel Xeon).", "HSE06 single point with a core hole, in VASP, from a semilocal warm-up, 6 runs (216 to 217 atoms): 1,292 to 2,609 s each on 16 vCPUs (AMD EPYC, Intel Xeon).", "PBEsol single points without a core hole and with each, in VASP, from a semilocal warm-up, 5 runs (216 to 217 atoms): 376 to 627 s each on 16 vCPUs (AMD EPYC, Intel Xeon).", "PBEsol single point without a core hole, in VASP, from a semilocal warm-up (216 atoms): 180 s on 16 vCPUs (AMD EPYC)."]}